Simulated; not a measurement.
{"formula": "Sr3WO6", "space_group": "P2_1/c", "property": "point defect", "of": {"defect": "Li on Sr's site", "site": ["Sr", "2a", 0, 0, 0]}, "method": {"name": "r²SCAN supercell at one k-point, searched from several starting structures in PBEsol, corrected for its size, and set against HSE06's band edges", "program": "VASP 6.6.1, with our DFT code for the band edges and the permittivity, and pydefect 0.10.1 for the correction", "known_error": "Twenty-four acceptors' levels were 0.26 eV from measured ones on average, and mostly too deep; formation energies were 0.5 eV off for Schottky and Frenkel pairs, nearly all in halides, and a like calculation of neutral oxygen vacancies was 0.8 eV off."}, "notes": ["The band edges are HSE06's, by our DFT code, 4.5 eV apart. Aligned by the mean electrostatic potential, HSE06's valence-band top lies 0.74 eV below r²SCAN's, and its conduction-band bottom 0.38 eV above r²SCAN's, whose gap is 3.41 eV with the supercell's settings. These values leave out spin–orbit coupling, which narrows the ground state's gap by 0.05 eV. Unless it is said below, a deep level stays put while those edges move, so its depth changes by that edge's shift.", "Only the nearest neighbours are listed, so longer bonds may be left out.", "The remaining notes are on the crystal's structure and ground state.", "In a wide-gap oxide of Ti, V, Nb, Ta, Mo or W, the gap in r²SCAN is typically 0 to 15% below the measured edge of absorption, by our tests."], "caution": "Some of these results are doubtful; see the notes after them.", "structure": {"cell": {"a": 5.821, "b": 6.07, "c": 10.18, "beta": 124.89}, "sites": [["Sr", "2a", 0, 0, 0], ["Sr", "4e", 0.2314, 0.0519, 0.7454], ["W", "2d", 0.5, 0, 0.5], ["O", "4e", 0.1858, 0.1731, 0.4552], ["O", "4e", 0.2697, 0.7371, 0.4355], ["O", "4e", 0.385, 0.0467, 0.2828]], "relaxed_in": "r²SCAN", "starting_structure": "a calculated one from the Materials Project"}, "values": {"stable_charges": null, "transition_levels": null, "formation_energy_with_fermi_level_at_valence_band_top_eV": null, "formation_energy_with_fermi_level_in_mid_gap_eV": null}, "ground_state": {"method": "r²SCAN", "program": "our DFT code", "energy_above_hull_meV_per_atom": 6, "magnetic_order": "none"}, "notes_on_the_results": {"notes": ["Charges from +1 to −1 were calculated, in a supercell of 80 atoms whose images lie 11.6 Å apart. There, at one mean-value k-point, away from Γ, VASP relaxed ten defect structures with PBEsol, and then, with r²SCAN, the best at each charge that the defect held. A relaxation stops, often at its first step in the second functional, once it is predicted to gain under 4 meV more in the first or 8 meV in the second, and that gain is counted. One that runs out of steps may have up to 50 meV left. The size correction (after Kumagai and Oba) uses a static permittivity of 18 to 25 by axis. Of two sites it is on the one that is lowest at a charge of −1, by 0.34 eV in PBEsol. Its other charges were started only there, and on another site its levels may differ.", "The defect's levels aren't settled, since at a charge of +1 the whole cell rearranged. Started from the same rearrangement, the perfect supercell gains nothing that matters in PBEsol, so the rearrangement is the defect's own, and reaches too far for this cell.", "The study goes on without counting those runs of the defect, so none of the numbers below is settled. That leaves no calculated state at a charge of +1, though one there may be stable. It may lie far lower, so any formation energy below may be far too high, and any charge beyond those that were calculated is a guess. As the Fermi level rises through the gap, the defect's charge goes from 0 to −1. (0/−1) lies 1.18 eV above the valence-band top and 3.35 eV below the conduction-band bottom: its hole traps itself on a single O (one with 3 Sr and 1 W neighbours). That comes from the closed shell's own orbital, counted from the band edge, which avoids the self-interaction that spreads such a carrier. This level moves with that edge, so HSE06's shift is no part of its depth.", "At a charge of −1, it has 3 O at 2.04 to 2.07 Å, where Sr had 6 O at 2.42 to 2.48 Å (of which 3 O are now 2.75 to 2.90 Å away), and lies 0.6 Å off the site. At a charge of 0 the defect has the trapped hole. 77% of its orbital is on one O, with 17% in all on two more O nearby. The first O's bond to W, of 1.90 Å, lengthens by 0.20 Å, and its 3 bonds to Sr, of 2.43 to 3.21 Å, lengthen by between 0.05 and 0.18 Å.", "Formation energy, not settled: 0.26 eV with the Fermi level in mid-gap (1.34 eV at the valence-band top and −2.01 eV at the conduction-band bottom), under the conditions of growth that favour the defect most, with chemical potentials, counted from the elements at 0 K, of −2.55 eV for Li and −5.01 eV for Sr, in equilibrium with O₂ gas at 1000 K and 1 bar, solid Sr₂WO₅ from our own calculations and solid Li₄WO₅ (structure by analogy). Where the energy is below zero, the defect would form until it had moved the Fermi level.", "At a charge of 0 the defect can capture an electron from the conduction-band bottom, which frees 3.35 eV. Its luminescence isn't settled, since its levels aren't, so these numbers are only for information. The atoms then move, by 4.8 amu^½ Å in mass-weighted distance, and give 1.45 eV to phonons, so the emission peaks at 1.90 eV. Of that relaxation, 0.36 eV is the correction for the cell's size, mostly for the ions' polarisation beyond it. The motion and its forces are only those within the cell. By the forces that set off that motion, the phonons' mean energy is 46 meV, and so the Huang–Rhys factor is 32. That makes the band 0.61 eV wide at half its height in the cold, and 0.72 eV at 300 K. The two states' parabolas cross 0.62 eV up, which is the classical barrier to capture without light. Any error in HSE06's gap passes into these energies.", "At a charge of +1 at least one starting structure didn't settle, or rearranged the whole cell, and is left out.", "These further numbers aren't settled. A state at a charge of +1 isn't counted, since the whole cell rearranged. If it is counted, then by r²SCAN's own states, at +1 and −1, without the trapped one, (+1/−1) lies 1.03 eV above the valence-band top.", "The remaining notes are on the crystal's structure and ground state.", "The crystal lies 6 meV per atom above another structure of this formula, one from the Materials Project in space group P1."]}, "run_times": {"this_property": ["Our DFT code, r²SCAN single point (20 atoms, 36 k-points): 14 s on 4 vCPUs (AMD EPYC).", "Our DFT code, HSE06 single point with band energies (20 atoms, 24 k-points, bands at 5 k-points): 94 s on 16 vCPUs (AMD EPYC).", "Our DFT code, r²SCAN single point with band energies (20 atoms, 64 k-points, bands at 4 k-points): 21 s on 4 vCPUs (AMD EPYC).", "Our DFT code, r²SCAN DFPT Γ-point phonons, permittivity and Born charges with their ground state (20 atoms, 36 k-points, further k-points of its own for the field's response): 51 s on 16 vCPUs (AMD EPYC).", "pydefect, finite-size charge corrections, 19 runs: 2 to 3 s each on 4 vCPUs (AMD EPYC), summing to 44 s.", "Its runs, timed or not, include those on the perfect crystal, and any on an element, but not those behind its hull of competing phases."]}}